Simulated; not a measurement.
{"material": "amorphous SiO₂/largely crystalline HfO₂ with an oxide layer of 50% Ca and 50% Ta", "family": "dipole layers between amorphous silica and largely crystalline hafnia", "design": {"dopant": "Ta", "codopant": "Ca", "share": 50}, "added_cations_1e14_per_cm2": {"Ca": 3.63, "Ta": 3.63}, "method": "Learned potentials made this structure. NEP89 quenched the two films, and PET-MAD relaxed them, and then, with every mass set to 25 u, melted the middle of the stack at 5000 K, held it at 3200 K for 4.5 ps, cooled it to 1400 K in 9 ps and then to 100 K, and relaxed it. r²SCAN at 500 eV (PAW, Γ point, dipole correction) then relaxed it for up to 12 steps, towards 0.12 eV/Å. Atoms tagged 0 stayed where the potentials put them, and those tagged 2 moved as one body. The undoped stacks' and crystalline oxides' values were calculated beforehand in the DFT code, with the same PAW files. A threshold shift is the vacuum step of a blank, which is the same stack with a layer of HfO₂, less this stack's.", "check_against_measurements": "This method missed its check: for six elements, differences between mean shifts were 0.32 V off, where 0.25 was allowed and predicting no change gives 0.44. That supports a large change's direction, and not its size. The other quantities are unchecked. No measured shift was compared for Ca.", "limits": "There is no silicon channel, gate metal or fixed charge, and the layer was put at the interface by hand. The potentials have no explicit long-range electrostatics. PET-MAD's energies favour large dipoles more than r²SCAN's do, so it probably exaggerates differences between layers. The slab's free faces can set its gap. The melt's height is fixed by an assumed volume for each oxide, which the added thickness mostly repeats.", "note": "This is one small glass. Its step scatters from glass to glass by 0.6 to 1.2 V, depending on the layer, so only the mean of many is a prediction. A state's shares are as the DFT code divides it among the atoms, and another division would give other shares.", "zero_of_the_shifts": "The blank only adds HfO₂ to HfO₂, which should shift nothing, yet its vacuum step lies 0.26 ± 0.05 V from that of the stack with no layer, for an unknown cause. So the zero of these shifts is unsure by about that much, and those from the blank were mostly more negative than the measured ones.", "threshold_shift_of_all_cells_V": {"mean": -0.554, "standard_error": 0.076, "cells": 128, "mean_from_the_stack_with_no_layer": -0.289}, "r2SCAN": {"vacuum_step_hafnia_less_silica_eV": -0.67, "slab_gap_eV": 4.462, "highest_filled_state_shares": {"Si": 0.0, "O": 0.94, "Hf": 0.02, "Ta": 0.02, "Ca": 0.02}, "lowest_empty_state_shares": {"Si": 0.0, "O": 0.39, "Hf": 0.59, "Ta": 0.01, "Ca": 0.0}, "threshold_shift_V": -0.571, "largest_force_left_eV_per_angstrom": 0.172, "dopants": {"Ca": {"effective_coordination_number": 5.99, "oxygen_bond_angstrom": 2.406, "share_of_its_oxygens_on_Si": 0.35, "share_of_its_oxygens_on_Hf": 0.58}, "Ta": {"effective_coordination_number": 4.82, "oxygen_bond_angstrom": 1.925, "share_of_its_oxygens_on_Si": 0.26, "share_of_its_oxygens_on_Hf": 0.47}}, "Si_O_Si_bridges": 43, "oxygens_on_one_Si": 10, "O_O_bonds": 0}, "structure_from_the_learned_potentials": {"cell_angstrom": [10.5, 10.5, 29.0], "elements": "Si Si O O O O Si Si O Si Si Si O O Si O O O O O Si Si Si O Si Si O O Si Si O Si O O O O O Si Si O O O O O O O O O O O Si O Si O O O Si O O O Si O O O O O O O O Si Si O O O O O Hf Hf Hf O O O Hf O O O O O Hf O Hf O Hf O O O O Hf O O Hf O Hf Hf Hf O O Hf Hf O Hf O O O O O Hf O O O O O Hf Hf Hf O Hf O Hf O O O O O O Hf O O O O O Hf O Hf O Ta O O Ta O Ca Ca O O Ca O O O O Ta O O Ta O O Ca", "tags": "1110111010001000001010101001111100010000111001100100101001011110011001011121111112121222212121211222122211121122221211122121211222111122222211211111111111111111111111", "positions_angstrom": [[0.21, 0.204, 10.906], [8.235, 0.934, 9.096], [1.884, 5.723, 9.456], [2.651, 1.291, 7.114], [0.47, 9.552, 12.013], [8.466, 8.728, 12.392], [4.317, 8.703, 12.189], [8.625, 1.405, 6.004], [4.073, 7.104, 11.974], [2.862, 2.906, 7.044], [1.826, 6.92, 8.397], [10.411, 3.842, 5.954], [3.999, 9.352, 13.606], [6.499, 3.457, 7.277], [7.624, 4.631, 7.322], [4.256, 3.054, 6.123], [7.015, 5.874, 6.498], [8.949, 10.359, 5.582], [5.926, 8.95, 11.939], [7.37, 8.236, 5.456], [0.467, 3.216, 14.562], [3.783, 0.12, 7.151], [2.594, 4.33, 9.837], [3.461, 9.398, 6.12], [7.256, 8.083, 11.585], [7.291, 8.768, 8.662], [8.755, 1.414, 7.647], [6.975, 6.613, 12.174], [6.708, 5.102, 12.611], [8.012, 3.857, 10.133], [10.26, 1.773, 14.556], [1.802, 6.269, 14.513], [2.096, 7.242, 5.251], [6.136, 8.044, 7.772], [7.091, 1.838, 5.518], [0.213, 6.429, 14.085], [9.135, 4.276, 6.867], [0.604, 6.722, 5.738], [6.324, 7.329, 6.308], [3.176, 3.6, 8.502], [0.397, 3.79, 13.005], [0.1, 1.606, 11.714], [7.706, 2.298, 9.785], [7.843, 4.937, 8.885], [9.776, 2.42, 5.372], [7.521, 7.959, 10.014], [1.698, 8.309, 9.221], [1.421, 3.504, 6.537], [3.222, 7.095, 7.574], [5.161, 4.881, 13.088], [3.409, 7.758, 6.096], [8.639, 8.682, 7.703], [3.87, 5.558, 12.321], [4.869, 7.239, 5.587], [3.415, 9.391, 11.055], [10.0, 7.893, 5.473], [8.78, 8.806, 6.054], [1.512, 0.264, 9.922], [7.026, 10.352, 8.91], [3.712, 4.693, 10.96], [0.235, 3.201, 11.519], [2.658, 5.415, 13.39], [9.508, 3.931, 10.75], [5.224, 0.85, 6.927], [3.758, 9.966, 8.612], [6.974, 4.183, 11.327], [1.526, 3.392, 10.573], [0.204, 5.249, 5.118], [0.657, 6.54, 7.355], [2.602, 9.589, 9.689], [5.748, 2.313, 6.405], [9.372, 0.172, 9.973], [2.22, 5.602, 15.917], [5.993, 2.516, 20.064], [7.849, 2.511, 23.877], [4.094, 1.564, 14.729], [7.37, 5.829, 18.566], [4.662, 4.256, 19.69], [4.917, 7.823, 19.724], [3.372, 4.099, 17.999], [5.939, 0.615, 18.15], [2.599, 6.015, 23.871], [10.44, 7.738, 19.758], [10.29, 2.514, 23.82], [1.943, 2.923, 15.067], [7.851, 6.009, 23.872], [2.592, 9.514, 23.874], [10.244, 7.766, 21.863], [8.995, 7.762, 23.45], [10.34, 9.78, 14.866], [6.408, 9.51, 22.35], [0.593, 2.546, 20.174], [8.996, 0.76, 23.452], [0.997, 5.977, 20.258], [7.521, 4.257, 22.06], [3.518, 7.61, 17.248], [0.943, 9.528, 20.221], [3.742, 0.762, 23.45], [4.994, 0.761, 21.865], [7.524, 0.758, 22.064], [2.027, 2.588, 18.557], [4.995, 7.76, 21.863], [3.742, 7.763, 23.447], [3.745, 4.263, 23.452], [10.102, 0.604, 19.712], [6.2, 9.564, 20.252], [2.914, 10.104, 16.018], [1.159, 6.015, 22.344], [7.398, 9.667, 18.424], [6.132, 5.961, 20.258], [6.409, 6.009, 22.349], [7.522, 7.762, 22.062], [4.994, 4.261, 21.867], [10.246, 0.762, 21.864], [5.164, 7.209, 14.859], [10.291, 6.014, 23.817], [2.304, 5.979, 17.944], [8.23, 9.77, 16.639], [3.392, 2.53, 20.076], [2.272, 7.766, 22.056], [2.274, 0.765, 22.058], [3.754, 9.445, 19.569], [6.408, 2.508, 22.35], [7.059, 2.517, 18.051], [1.156, 9.515, 22.345], [8.109, 5.809, 16.672], [4.659, 0.788, 19.758], [10.286, 9.515, 23.819], [1.159, 2.514, 22.347], [2.597, 2.514, 23.876], [8.292, 2.089, 16.544], [8.41, 3.926, 18.884], [9.019, 6.277, 19.622], [6.008, 4.406, 18.197], [5.033, 9.51, 23.817], [8.996, 4.259, 23.447], [5.039, 2.51, 23.824], [5.041, 6.014, 23.823], [7.844, 9.511, 23.882], [2.273, 4.264, 22.06], [0.943, 7.502, 18.073], [10.122, 4.444, 19.752], [10.245, 4.26, 21.862], [10.125, 8.453, 13.523], [3.456, 1.179, 17.958], [8.891, 0.673, 15.448], [0.762, 0.972, 18.153], [7.681, 4.795, 13.876], [8.883, 5.686, 15.031], [7.638, 0.464, 14.209], [2.003, 0.605, 14.261], [6.799, 8.883, 14.44], [8.291, 1.065, 19.062], [5.394, 9.621, 16.02], [3.982, 3.835, 15.347], [3.687, 6.17, 19.511], [6.487, 7.751, 18.36], [10.12, 4.296, 15.427], [9.09, 9.197, 19.383], [4.578, 0.844, 16.332], [8.593, 7.498, 14.617], [5.547, 2.503, 16.587], [3.899, 8.349, 15.492], [2.179, 7.838, 14.541], [0.876, 4.32, 18.214], [2.092, 9.548, 18.003]]}, "structure_after_r2SCAN": {"cell_angstrom": [10.5, 10.5, 29.0], "elements": "Si Si O O O O Si Si O Si Si Si O O Si O O O O O Si Si Si O Si Si O O Si Si O Si O O O O O Si Si O O O O O O O O O O O Si O Si O O O Si O O O Si O O O O O O O O Si Si O O O O O Hf Hf Hf O O O Hf O O O O O Hf O Hf O Hf O O O O Hf O O Hf O Hf Hf Hf O O Hf Hf O Hf O O O O O Hf O O O O O Hf Hf Hf O Hf O Hf O O O O O O Hf O O O O O Hf O Hf O Ta O O Ta O Ca Ca O O Ca O O O O Ta O O Ta O O Ca", "tags": "1110111010001000001010101001111100010000111001100100101001011110011001011121111112121222212121211222122211121122221211122121211222111122222211211111111111111111111111", "positions_angstrom": [[0.182, 0.268, 10.89], [8.218, 0.956, 9.099], [1.866, 5.728, 9.448], [2.651, 1.291, 7.114], [0.439, 9.674, 12.05], [8.422, 8.79, 12.235], [4.276, 8.696, 12.068], [8.625, 1.405, 6.004], [3.999, 7.115, 11.791], [2.862, 2.906, 7.044], [1.826, 6.92, 8.397], [10.411, 3.842, 5.954], [4.084, 9.219, 13.551], [6.499, 3.457, 7.277], [7.624, 4.631, 7.322], [4.256, 3.054, 6.123], [7.015, 5.874, 6.498], [8.949, 10.359, 5.582], [5.854, 8.981, 11.731], [7.37, 8.236, 5.456], [0.186, 3.322, 14.759], [3.783, 0.12, 7.151], [2.538, 4.317, 9.825], [3.461, 9.398, 6.12], [7.197, 8.099, 11.515], [7.291, 8.768, 8.662], [8.755, 1.414, 7.647], [6.861, 6.669, 12.178], [6.546, 5.133, 12.511], [7.973, 3.891, 10.165], [9.957, 1.92, 14.553], [1.495, 6.42, 14.244], [2.096, 7.242, 5.251], [6.136, 8.044, 7.772], [7.091, 1.838, 5.518], [-0.075, 6.458, 13.781], [9.135, 4.276, 6.867], [0.604, 6.722, 5.738], [6.324, 7.329, 6.308], [3.176, 3.6, 8.502], [0.532, 3.726, 13.168], [0.088, 1.652, 11.747], [7.734, 2.332, 9.785], [7.843, 4.937, 8.885], [9.776, 2.42, 5.372], [7.514, 7.886, 9.961], [1.674, 8.326, 9.195], [1.421, 3.504, 6.537], [3.222, 7.095, 7.574], [5.022, 4.973, 13.051], [3.409, 7.758, 6.096], [8.639, 8.682, 7.703], [3.752, 5.604, 12.244], [4.869, 7.239, 5.587], [3.305, 9.464, 11.059], [10.0, 7.893, 5.473], [8.78, 8.806, 6.054], [1.461, 0.302, 9.875], [7.026, 10.352, 8.91], [3.654, 4.656, 10.94], [0.203, 3.263, 11.639], [2.493, 5.543, 13.266], [9.398, 3.988, 10.973], [5.224, 0.85, 6.927], [3.758, 9.966, 8.612], [6.792, 4.247, 11.205], [1.412, 3.461, 10.583], [0.204, 5.249, 5.118], [0.657, 6.54, 7.355], [2.555, 9.624, 9.658], [5.748, 2.313, 6.405], [9.353, 0.206, 9.972], [1.822, 5.923, 15.726], [5.32, 2.771, 19.717], [7.121, 2.763, 23.496], [3.378, 1.772, 14.41], [6.672, 6.06, 18.226], [4.002, 4.465, 19.344], [4.16, 8.075, 19.282], [2.754, 4.42, 17.69], [5.277, 0.884, 17.825], [1.871, 6.267, 23.49], [9.727, 8.006, 19.373], [9.563, 2.766, 23.439], [1.434, 3.078, 15.744], [7.123, 6.261, 23.491], [1.864, 9.766, 23.494], [9.517, 8.018, 21.482], [8.268, 8.014, 23.069], [10.007, 9.92, 14.8], [5.681, 9.762, 21.969], [-0.1, 2.78, 19.742], [8.268, 1.012, 23.071], [0.324, 6.247, 19.854], [6.794, 4.509, 21.68], [3.026, 7.893, 17.262], [0.247, 9.786, 19.83], [3.015, 1.014, 23.069], [4.267, 1.013, 21.484], [6.796, 1.01, 21.683], [1.334, 2.84, 17.949], [4.268, 8.012, 21.482], [3.015, 8.015, 23.066], [3.017, 4.515, 23.071], [9.434, 0.868, 19.342], [5.483, 9.778, 19.872], [2.43, 10.161, 15.652], [0.431, 6.267, 21.963], [6.69, 9.892, 18.128], [5.439, 6.18, 19.873], [5.681, 6.261, 21.968], [6.795, 8.014, 21.681], [4.267, 4.513, 21.486], [9.518, 1.014, 21.483], [4.712, 7.11, 15.043], [9.564, 6.266, 23.436], [1.617, 6.227, 17.825], [7.695, 9.888, 16.382], [2.695, 2.746, 19.593], [1.545, 8.018, 21.675], [1.546, 1.017, 21.678], [3.03, 9.746, 19.268], [5.68, 2.76, 21.969], [6.456, 2.73, 17.707], [0.428, 9.767, 21.964], [7.532, 5.934, 16.375], [3.943, 1.057, 19.393], [9.559, 9.767, 23.439], [0.432, 2.766, 21.966], [1.87, 2.766, 23.495], [7.773, 2.245, 16.26], [7.729, 4.146, 18.568], [8.349, 6.511, 19.225], [5.334, 4.61, 17.784], [4.306, 9.762, 23.437], [8.268, 4.511, 23.067], [4.312, 2.762, 23.443], [4.314, 6.266, 23.442], [7.116, 9.763, 23.502], [1.546, 4.516, 21.68], [0.278, 7.779, 17.694], [9.444, 4.671, 19.388], [9.518, 4.512, 21.481], [9.957, 8.536, 13.484], [2.82, 1.391, 17.51], [8.484, 0.787, 15.297], [0.028, 1.188, 17.708], [7.546, 4.75, 13.714], [8.547, 5.818, 14.886], [7.352, 0.516, 13.962], [1.428, 0.644, 13.92], [6.447, 8.973, 14.453], [7.598, 1.29, 18.753], [4.889, 9.762, 15.903], [3.596, 4.229, 15.448], [2.971, 6.367, 19.353], [5.833, 7.972, 18.008], [9.778, 4.49, 15.382], [8.369, 9.449, 19.092], [3.979, 1.025, 15.971], [8.365, 7.647, 14.514], [5.043, 2.644, 16.148], [3.499, 8.408, 15.411], [1.822, 8.013, 14.205], [0.225, 4.62, 17.874], [1.413, 9.814, 17.627]]}, "run_times": ["melt and quench of 2 cells with the learned potential PET-MAD, 64 runs (166 atoms): 2,098 to 5,606 s each on 4 vCPUs (AMD EPYC, Intel Xeon).", "r²SCAN relaxation, 128 runs (166 atoms): 123 to 838 s each on 16 vCPUs (AMD EPYC, Intel Xeon).", "HSE06 single point, 4 runs (166 atoms): 647 to 908 s each on 16 vCPUs (AMD EPYC, Intel Xeon)."]}